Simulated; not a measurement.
{"series": "the reactions of one bond (at Zn59–O84, one of the stack's own Zn–O bonds) in a stack of amorphous Al₂O₃ on amorphous InGa₃Zn₂O₈, by the reagent", "what_changes": "the reagent", "about": "These values are gathered from the members' own records, and the series may have further members that aren't given here. A pair of members is compared in the methods that have both. The methods disagree on it if two put it in opposite orders, each by more than any stated margin, and it's otherwise too close to tell if one is within that margin. Signs are counted likewise. A percentage is null where the mean size is within the margin. Agreement between methods doesn't show that they're right.", "quantities": [{"quantity": "the barrier from the start, in eV", "methods_and_checks": ["Plane-wave PAW DFT, with waves that fade out about a cutoff of 510 eV and end at 561, the one k-point (¼, ¼, ¼) and 0.01 eV of Gaussian smearing. A learned potential proposed each route, and r²SCAN and HSE06 each relaxed its ends and its elastic band, unless a member's note says otherwise. The other hybrids are single points on HSE06's path, and the other functionals on r²SCAN's. Each member has its own lowest route, so the partner atoms can differ, as well as what the series changes. A route has a start and an end. Each is this route's own local minimum, with the reactants or the products side by side, and their lowest form can lie well under it. Against 10 measured activation energies of H₂'s reaction with dangling bonds and of the H's loss, with zero-point terms, HSE06 was 0.35 eV off on average (16% of their size). That missed our marks, but beat predicting no change between like cases. The others' mean misses were: HISS 0.36 eV (17%), r²SCAN 0.39 eV (18%). At the Si and Ge of a channel, its barriers counted from H₂ in the gas were on average 0.33 eV too low (21%), and its energies to free an H atom 0.48 eV too high (18%). Some of the measured barriers count from H₂ dissolved in the oxide, which could move that first error by 0.1 eV (6%) either way. Those are all in Si, SiGe, SiC or SiO₂, and no other material's, passivant's or step's energy was checked."], "members": [{"member": "H₂", "note": "The step is Zn–O + H₂ → Zn–H + H–O. The two paths differ in whether Al150–O236 changes, so some of the functionals' spread may come from that.", "HSE06": 0.47, "HISS": 0.49, "r²SCAN": 0.46, "r²SCAN+rVV10": 0.46, "RPBE": 0.41}, {"member": "H₂O", "note": "The step is Zn–O + H₂O → Zn–OH + H–O. In HSE06 and r²SCAN no part of the molecule ends on the bond's own Zn59. The two paths differ in whether O106–Al179 changes, so some of the functionals' spread may come from that.", "HSE06": 0.83, "HISS": 0.96, "r²SCAN": 0.8, "r²SCAN+rVV10": 0.8, "RPBE": 0.7}], "agreement": {"margin": 0.05, "all methods": {"on_each_member's_sign": {"agree": 2, "disagree": 0}, "on_each_pair's_order": {"agree": 1, "disagree": 0}}, "HISS against HSE06": {"on_each_member's_sign": {"agree": 2, "disagree": 0}, "on_each_pair's_order": {"agree": 1, "disagree": 0}, "mean_difference": 0.075, "mean_absolute_difference_as_percent_of_the_mean_size": 11.5, "mean_absolute_difference_in_changes_between_members_as_percent_of_their_mean_size": 30.6}, "r²SCAN against HSE06": {"on_each_member's_sign": {"agree": 2, "disagree": 0}, "on_each_pair's_order": {"agree": 1, "disagree": 0}, "mean_difference": -0.02, "mean_absolute_difference_as_percent_of_the_mean_size": 3.1, "mean_absolute_difference_in_changes_between_members_as_percent_of_their_mean_size": 5.6}, "r²SCAN+rVV10 against HSE06": {"on_each_member's_sign": {"agree": 2, "disagree": 0}, "on_each_pair's_order": {"agree": 1, "disagree": 0}, "mean_difference": -0.02, "mean_absolute_difference_as_percent_of_the_mean_size": 3.1, "mean_absolute_difference_in_changes_between_members_as_percent_of_their_mean_size": 5.6}, "RPBE against HSE06": {"on_each_member's_sign": {"agree": 2, "disagree": 0}, "on_each_pair's_order": {"agree": 1, "disagree": 0}, "mean_difference": -0.095, "mean_absolute_difference_as_percent_of_the_mean_size": 14.6, "mean_absolute_difference_in_changes_between_members_as_percent_of_their_mean_size": 19.4}}}, {"quantity": "the reverse barrier, in eV", "methods_and_checks": ["Plane-wave PAW DFT, with waves that fade out about a cutoff of 510 eV and end at 561, the one k-point (¼, ¼, ¼) and 0.01 eV of Gaussian smearing. A learned potential proposed each route, and r²SCAN and HSE06 each relaxed its ends and its elastic band, unless a member's note says otherwise. The other hybrids are single points on HSE06's path, and the other functionals on r²SCAN's. Each member has its own lowest route, so the partner atoms can differ, as well as what the series changes. A route has a start and an end. Each is this route's own local minimum, with the reactants or the products side by side, and their lowest form can lie well under it. Against 10 measured activation energies of H₂'s reaction with dangling bonds and of the H's loss, with zero-point terms, HSE06 was 0.35 eV off on average (16% of their size). That missed our marks, but beat predicting no change between like cases. The others' mean misses were: HISS 0.36 eV (17%), r²SCAN 0.39 eV (18%). At the Si and Ge of a channel, its barriers counted from H₂ in the gas were on average 0.33 eV too low (21%), and its energies to free an H atom 0.48 eV too high (18%). Some of the measured barriers count from H₂ dissolved in the oxide, which could move that first error by 0.1 eV (6%) either way. Those are all in Si, SiGe, SiC or SiO₂, and no other material's, passivant's or step's energy was checked."], "members": [{"member": "H₂", "note": "The step is Zn–O + H₂ → Zn–H + H–O. The two paths differ in whether Al150–O236 changes, so some of the functionals' spread may come from that.", "HSE06": 0.3, "HISS": 0.33, "r²SCAN": 0.23, "r²SCAN+rVV10": 0.23, "RPBE": 0.13}, {"member": "H₂O", "note": "The step is Zn–O + H₂O → Zn–OH + H–O. In HSE06 and r²SCAN no part of the molecule ends on the bond's own Zn59. The two paths differ in whether O106–Al179 changes, so some of the functionals' spread may come from that.", "HSE06": 0.48, "HISS": 0.58, "r²SCAN": 0.5, "r²SCAN+rVV10": 0.5, "RPBE": 0.47}], "agreement": {"margin": 0.05, "all methods": {"on_each_member's_sign": {"agree": 2, "disagree": 0}, "on_each_pair's_order": {"agree": 1, "disagree": 0}}, "HISS against HSE06": {"on_each_member's_sign": {"agree": 2, "disagree": 0}, "on_each_pair's_order": {"agree": 1, "disagree": 0}, "mean_difference": 0.065, "mean_absolute_difference_as_percent_of_the_mean_size": 16.7, "mean_absolute_difference_in_changes_between_members_as_percent_of_their_mean_size": 38.9}, "r²SCAN against HSE06": {"on_each_member's_sign": {"agree": 2, "disagree": 0}, "on_each_pair's_order": {"agree": 1, "disagree": 0}, "mean_difference": -0.025, "mean_absolute_difference_as_percent_of_the_mean_size": 11.5, "mean_absolute_difference_in_changes_between_members_as_percent_of_their_mean_size": 50.0}, "r²SCAN+rVV10 against HSE06": {"on_each_member's_sign": {"agree": 2, "disagree": 0}, "on_each_pair's_order": {"agree": 1, "disagree": 0}, "mean_difference": -0.025, "mean_absolute_difference_as_percent_of_the_mean_size": 11.5, "mean_absolute_difference_in_changes_between_members_as_percent_of_their_mean_size": 50.0}, "RPBE against HSE06": {"on_each_member's_sign": {"agree": 2, "disagree": 0}, "on_each_pair's_order": {"agree": 1, "disagree": 0}, "mean_difference": -0.09, "mean_absolute_difference_as_percent_of_the_mean_size": 23.1, "mean_absolute_difference_in_changes_between_members_as_percent_of_their_mean_size": 88.9}}}, {"quantity": "the reaction energy, in eV", "methods_and_checks": ["Plane-wave PAW DFT, with waves that fade out about a cutoff of 510 eV and end at 561, the one k-point (¼, ¼, ¼) and 0.01 eV of Gaussian smearing. A learned potential proposed each route, and r²SCAN and HSE06 each relaxed its ends and its elastic band, unless a member's note says otherwise. The other hybrids are single points on HSE06's path, and the other functionals on r²SCAN's. Each member has its own lowest route, so the partner atoms can differ, as well as what the series changes. A route has a start and an end. Each is this route's own local minimum, with the reactants or the products side by side, and their lowest form can lie well under it. Against 10 measured activation energies of H₂'s reaction with dangling bonds and of the H's loss, with zero-point terms, HSE06 was 0.35 eV off on average (16% of their size). That missed our marks, but beat predicting no change between like cases. The others' mean misses were: HISS 0.36 eV (17%), r²SCAN 0.39 eV (18%). At the Si and Ge of a channel, its barriers counted from H₂ in the gas were on average 0.33 eV too low (21%), and its energies to free an H atom 0.48 eV too high (18%). Some of the measured barriers count from H₂ dissolved in the oxide, which could move that first error by 0.1 eV (6%) either way. Those are all in Si, SiGe, SiC or SiO₂, and no other material's, passivant's or step's energy was checked."], "members": [{"member": "H₂", "note": "The step is Zn–O + H₂ → Zn–H + H–O. The two paths differ in whether Al150–O236 changes, so some of the functionals' spread may come from that.", "HSE06": 0.17, "HISS": 0.16, "r²SCAN": 0.23, "r²SCAN+rVV10": 0.23, "RPBE": 0.28}, {"member": "H₂O", "note": "The step is Zn–O + H₂O → Zn–OH + H–O. In HSE06 and r²SCAN no part of the molecule ends on the bond's own Zn59. The two paths differ in whether O106–Al179 changes, so some of the functionals' spread may come from that.", "HSE06": 0.35, "HISS": 0.38, "r²SCAN": 0.3, "r²SCAN+rVV10": 0.3, "RPBE": 0.23}], "agreement": {"margin": 0.05, "all methods": {"on_each_member's_sign": {"agree": 2, "disagree": 0}, "on_each_pair's_order": {"agree": 0, "disagree": 0, "too_close_to_tell": 1}}, "HISS against HSE06": {"on_each_member's_sign": {"agree": 2, "disagree": 0}, "on_each_pair's_order": {"agree": 1, "disagree": 0}, "mean_difference": 0.01, "mean_absolute_difference_as_percent_of_the_mean_size": 7.7, "mean_absolute_difference_in_changes_between_members_as_percent_of_their_mean_size": 22.2}, "r²SCAN against HSE06": {"on_each_member's_sign": {"agree": 2, "disagree": 0}, "on_each_pair's_order": {"agree": 1, "disagree": 0}, "mean_difference": 0.005, "mean_absolute_difference_as_percent_of_the_mean_size": 21.2, "mean_absolute_difference_in_changes_between_members_as_percent_of_their_mean_size": 61.1}, "r²SCAN+rVV10 against HSE06": {"on_each_member's_sign": {"agree": 2, "disagree": 0}, "on_each_pair's_order": {"agree": 1, "disagree": 0}, "mean_difference": 0.005, "mean_absolute_difference_as_percent_of_the_mean_size": 21.2, "mean_absolute_difference_in_changes_between_members_as_percent_of_their_mean_size": 61.1}, "RPBE against HSE06": {"on_each_member's_sign": {"agree": 2, "disagree": 0}, "on_each_pair's_order": {"agree": 0, "disagree": 0, "too_close_to_tell": 1}, "mean_difference": -0.005, "mean_absolute_difference_as_percent_of_the_mean_size": 44.2, "mean_absolute_difference_in_changes_between_members_as_percent_of_their_mean_size": 127.8}}}, {"quantity": "the top's height over the separated reactants, with the site neutral, any molecule in the gas and any carrier at the band edge of amorphous InGa₃Zn₂O₈, in eV", "methods_and_checks": ["Plane-wave PAW DFT, with waves that fade out about a cutoff of 510 eV and end at 561, the one k-point (¼, ¼, ¼) and 0.01 eV of Gaussian smearing. A learned potential proposed each route, and r²SCAN and HSE06 each relaxed its ends and its elastic band, unless a member's note says otherwise. The other hybrids are single points on HSE06's path, and the other functionals on r²SCAN's. Each member has its own lowest route, so the partner atoms can differ, as well as what the series changes. A route has a start and an end. Each is this route's own local minimum, with the reactants or the products side by side, and their lowest form can lie well under it. Against 10 measured activation energies of H₂'s reaction with dangling bonds and of the H's loss, with zero-point terms, HSE06 was 0.35 eV off on average (16% of their size). That missed our marks, but beat predicting no change between like cases. The others' mean misses were: HISS 0.36 eV (17%), r²SCAN 0.39 eV (18%). At the Si and Ge of a channel, its barriers counted from H₂ in the gas were on average 0.33 eV too low (21%), and its energies to free an H atom 0.48 eV too high (18%). Some of the measured barriers count from H₂ dissolved in the oxide, which could move that first error by 0.1 eV (6%) either way. Those are all in Si, SiGe, SiC or SiO₂, and no other material's, passivant's or step's energy was checked."], "members": [{"member": "H₂", "note": "The step is Zn–O + H₂ → Zn–H + H–O. The two paths differ in whether Al150–O236 changes, so some of the functionals' spread may come from that.", "HSE06": 1.4, "HISS": 1.39, "r²SCAN": 1.3, "r²SCAN+rVV10": 1.18, "RPBE": 1.65}, {"member": "H₂O", "note": "The step is Zn–O + H₂O → Zn–OH + H–O. In HSE06 and r²SCAN no part of the molecule ends on the bond's own Zn59. The two paths differ in whether O106–Al179 changes, so some of the functionals' spread may come from that.", "HSE06": 0.55, "HISS": 0.54, "r²SCAN": 0.24, "r²SCAN+rVV10": -0.02, "RPBE": 1.22}], "agreement": {"margin": 0.05, "all methods": {"on_each_member's_sign": {"agree": 1, "disagree": 0, "too_close_to_tell": 1}, "on_each_pair's_order": {"agree": 1, "disagree": 0}}, "HISS against HSE06": {"on_each_member's_sign": {"agree": 2, "disagree": 0}, "on_each_pair's_order": {"agree": 1, "disagree": 0}, "mean_difference": -0.01, "mean_absolute_difference_as_percent_of_the_mean_size": 1.0, "mean_absolute_difference_in_changes_between_members_as_percent_of_their_mean_size": 0.0}, "r²SCAN against HSE06": {"on_each_member's_sign": {"agree": 2, "disagree": 0}, "on_each_pair's_order": {"agree": 1, "disagree": 0}, "mean_difference": -0.205, "mean_absolute_difference_as_percent_of_the_mean_size": 21.0, "mean_absolute_difference_in_changes_between_members_as_percent_of_their_mean_size": 24.7}, "r²SCAN+rVV10 against HSE06": {"on_each_member's_sign": {"agree": 1, "disagree": 0, "too_close_to_tell": 1}, "on_each_pair's_order": {"agree": 1, "disagree": 0}, "mean_difference": -0.395, "mean_absolute_difference_as_percent_of_the_mean_size": 40.5, "mean_absolute_difference_in_changes_between_members_as_percent_of_their_mean_size": 41.2}, "RPBE against HSE06": {"on_each_member's_sign": {"agree": 2, "disagree": 0}, "on_each_pair's_order": {"agree": 1, "disagree": 0}, "mean_difference": 0.46, "mean_absolute_difference_as_percent_of_the_mean_size": 47.2, "mean_absolute_difference_in_changes_between_members_as_percent_of_their_mean_size": 49.4}}}]}